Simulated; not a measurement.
{"material": "amorphous SiO₂/largely crystalline HfO₂ with an oxide layer of 50% Dy and 50% La, at 3.6×10¹⁴ cations/cm²", "family": "thinner and thicker dipole layers between amorphous silica and largely crystalline hafnia", "design": {"dopant": "La", "codopant": "Dy", "share": 50, "cations": 4}, "added_cations_1e14_per_cm2": {"Dy": 1.81, "La": 1.81}, "method": "Learned potentials made this structure. NEP89 quenched the two films, and PET-MAD relaxed them, and then, with every mass set to 25 u, melted the middle of the stack at 5000 K, held it at 3200 K for 4.5 ps, cooled it to 1400 K in 9 ps and then to 100 K, and relaxed it. r²SCAN in our DFT code at 500 eV (PAW, Γ point, dipole correction) then relaxed it for up to 12 steps, towards 0.12 eV/Å. Atoms tagged 0 stayed where the potentials put them, and those tagged 2 moved as one body. The undoped stacks' and crystalline oxides' values were calculated beforehand in our DFT code, with the same PAW files. A threshold shift is the vacuum step of a blank, which is the same stack with a layer of HfO₂, less this stack's. The learned potential is poor for open 4f shells, so it melted Y in place of Dy, and only the DFT relaxation tells the two apart. There Dy is trivalent, with its 4f electrons held in the core, so their levels are left out of the gap. The blank's layer has as many cations as this one. What HSE06 adds to the blank is taken from a blank with eight. No cell was tested for whether bonds still join the silica to the hafnia.", "check_against_measurements": "At this dose the method failed its check. With La, Al and Y, mean shifts from the blank were 0.165 V off, where predicting no shift gives 0.166, though the three came out in the measured order. From the stack with no layer, which wasn't the check's zero, they were 0.05 V off. The measured values were interpolated or scaled from other doses, and the other elements and quantities are unchecked at this one. Measured with Dy alone, in other stacks: about −0.25 V from a 1 nm cap, of which an unknown share reached the interface (Van Elshocht et al., Journal of Vacuum Science and Technology B 27, 209, 2009). Measured with La alone, in other stacks: −55 mV for each 10¹⁴/cm² (Suarez-Segovia et al., IEEE Electron Device Letters), and −0.35 V from a cap of unknown dose (Sato et al., VLSI Symposium 2008).", "limits": "There is no silicon channel, gate metal or fixed charge, and the layer was put at the interface by hand. The potentials have no explicit long-range electrostatics. PET-MAD's energies favour large dipoles more than r²SCAN's do, so it probably exaggerates differences between layers. The slab's free faces can set its gap. The melt's height is fixed by an assumed volume for each oxide, which the added thickness mostly repeats.", "note": "This is one small glass. Its step scatters from glass to glass by 0.6 to 1.2 V, depending on the layer, so only the mean of many is a prediction. A state's shares are as our DFT code divides it among the atoms, and another division would give other shares.", "caution": "Some of these results are doubtful; see the notes after them.", "zero_of_the_shifts": "The blank only adds HfO₂ to HfO₂, which should shift nothing, yet its vacuum step lies 0.21 ± 0.05 V from that of the stack with no layer, for an unknown cause. So the zero of these shifts is unsure by about that much, and those from the blank were mostly more negative than the measured ones.", "threshold_shift_of_all_cells_V": {"mean": -0.312, "standard_error": 0.072, "cells": 128, "mean_from_the_stack_with_no_layer": -0.099}, "r2SCAN": {"vacuum_step_hafnia_less_silica_eV": -2.312, "slab_gap_eV": 3.491, "highest_filled_state_shares": {"O": 0.95, "Si": 0.03, "Hf": 0.01, "Dy": 0.01, "La": 0.01}, "lowest_empty_state_shares": {"O": 0.4, "Si": 0.0, "Hf": 0.6, "Dy": 0.0, "La": 0.01}, "threshold_shift_V": -0.004, "largest_force_left_eV_per_angstrom": 0.069, "dopants": {"Dy": {"effective_coordination_number": 4.39, "oxygen_bond_angstrom": 2.226, "share_of_its_oxygens_on_Si": 0.33, "share_of_its_oxygens_on_Hf": 0.78}, "La": {"effective_coordination_number": 5.12, "oxygen_bond_angstrom": 2.4, "share_of_its_oxygens_on_Si": 0.25, "share_of_its_oxygens_on_Hf": 0.92}}, "Si_O_Si_bridges": 44, "oxygens_on_one_Si": 8, "O_O_bonds": 0}, "structure_from_the_learned_potentials": {"cell_angstrom": [10.5, 10.5, 28.0], "elements": "O O Si O Si O O O O O Si Si O O O O O O O Si O O Si O O O O O Si O O O O Si O Si O Si O O Si O O O Si O O O Si O Si Si Si Si Si O O O O O O O O O Si Si Si Si O Si O Si Hf O O O Hf Hf O O O O O O Hf Hf O O O O O O O O O O O O O O O Hf Hf O O Hf Hf O O Hf Hf O O O Hf O O Hf Hf Hf O Hf O O O O O Hf O O Hf Hf O Hf O O O O Hf Hf O O Hf Hf Dy O La Dy O O La O O O", "tags": "0001001101111000001110110011010100000101011001001011111111001111100000001122122121212221211112212222221121111222212211221121211222112111121211121111111111", "positions_angstrom": [[3.497, 2.172, 6.277], [4.709, 10.22, 8.604], [0.591, 2.062, 8.639], [7.416, 2.561, 9.263], [2.102, 1.363, 6.287], [1.678, 7.81, 5.179], [1.003, 1.844, 10.207], [3.0, 3.326, 10.726], [9.574, 1.588, 8.295], [8.751, 0.667, 10.553], [6.064, 3.403, 9.206], [7.887, 6.908, 11.8], [5.683, 3.805, 10.71], [1.025, 2.388, 5.621], [9.637, 4.157, 6.37], [4.038, 8.484, 5.831], [7.383, 0.137, 8.246], [5.687, 0.768, 6.437], [4.564, 8.431, 10.558], [2.969, 4.772, 11.446], [0.03, 6.099, 10.191], [10.448, 8.305, 8.912], [4.574, 10.059, 10.257], [7.427, 8.34, 12.438], [1.365, 6.654, 7.559], [8.922, 6.267, 7.99], [8.236, 7.293, 10.257], [2.256, 7.908, 9.847], [2.509, 8.99, 5.937], [2.804, 0.476, 17.242], [2.26, 10.498, 5.412], [3.343, 0.553, 10.646], [4.19, 7.248, 8.208], [8.236, 1.189, 9.114], [9.948, 6.637, 5.644], [6.011, 10.142, 7.578], [7.526, 5.428, 5.95], [3.742, 7.301, 9.761], [5.747, 3.474, 6.352], [2.214, 10.093, 14.592], [4.978, 2.168, 6.891], [10.216, 10.348, 12.759], [6.26, 3.627, 13.346], [4.911, 2.234, 8.534], [9.001, 5.64, 6.498], [7.697, 0.488, 12.859], [5.216, 6.1, 6.312], [1.629, 1.094, 7.835], [0.331, 6.284, 11.785], [0.963, 3.523, 7.999], [6.675, 9.806, 12.569], [9.512, 7.01, 9.292], [6.651, 9.388, 15.383], [2.404, 1.84, 11.059], [9.134, 0.856, 12.159], [3.587, 5.824, 10.357], [6.633, 5.891, 11.984], [9.245, 6.134, 12.433], [6.573, 4.87, 8.404], [2.074, 9.091, 7.49], [5.245, 4.512, 16.455], [5.798, 10.365, 11.3], [1.467, 5.083, 12.057], [6.542, 6.228, 17.734], [5.721, 4.551, 12.153], [6.244, 4.941, 6.797], [4.938, 7.596, 6.839], [1.471, 7.997, 8.485], [6.199, 8.6, 7.112], [1.042, 6.544, 5.96], [1.518, 5.007, 5.677], [0.704, 3.779, 6.396], [9.841, 9.23, 18.669], [1.0, 5.353, 19.204], [6.298, 6.574, 21.006], [9.798, 4.052, 20.816], [6.104, 4.361, 18.429], [8.048, 5.459, 21.298], [8.044, 9.338, 22.752], [9.51, 2.359, 17.6], [6.298, 4.05, 20.814], [1.13, 8.162, 18.18], [2.798, 6.574, 21.007], [1.181, 2.229, 15.544], [4.547, 5.46, 21.298], [1.046, 0.212, 21.284], [8.051, 6.899, 22.818], [4.542, 1.902, 15.477], [9.797, 1.331, 20.998], [6.088, 10.262, 16.729], [8.124, 10.412, 18.935], [0.901, 7.597, 12.436], [4.049, 8.051, 17.857], [4.545, 9.339, 22.756], [4.548, 6.899, 22.821], [1.04, 0.056, 19.168], [6.295, 9.302, 20.802], [4.546, 4.085, 22.767], [9.798, 6.577, 20.996], [4.546, 1.644, 22.812], [9.798, 9.305, 20.8], [6.298, 8.049, 22.388], [1.002, 6.677, 16.818], [4.559, 10.458, 19.111], [2.798, 9.3, 20.802], [6.319, 3.302, 15.287], [8.242, 6.498, 16.424], [4.503, 5.365, 19.213], [8.159, 9.909, 15.485], [1.047, 5.46, 21.297], [9.798, 8.047, 22.383], [1.048, 4.086, 22.769], [1.047, 1.643, 22.815], [1.282, 2.887, 18.602], [2.798, 8.048, 22.389], [2.797, 1.326, 20.996], [8.051, 4.691, 19.119], [4.75, 1.287, 17.467], [9.798, 2.793, 22.396], [6.297, 2.792, 22.394], [4.265, 2.887, 18.51], [0.899, 1.377, 17.383], [8.046, 4.085, 22.77], [9.929, 5.233, 17.009], [2.796, 4.05, 20.813], [6.551, 7.808, 15.781], [9.442, 2.406, 12.577], [4.546, 0.21, 21.282], [1.043, 6.898, 22.818], [6.297, 1.327, 21.0], [2.709, 1.377, 14.539], [9.914, 4.069, 18.659], [8.047, 1.643, 22.816], [2.805, 9.398, 18.627], [2.56, 5.307, 17.046], [8.002, 2.14, 15.289], [10.042, 10.413, 17.031], [1.046, 9.338, 22.754], [2.783, 4.267, 18.719], [8.047, 0.213, 21.283], [2.271, 7.324, 15.504], [5.834, 9.667, 13.995], [8.14, 0.911, 16.913], [2.797, 2.792, 22.392], [4.248, 6.548, 16.273], [2.304, 1.849, 12.679], [6.32, 8.431, 18.592], [0.521, 8.857, 14.082], [6.583, 2.378, 17.465], [9.932, 7.36, 15.589], [9.642, 3.487, 14.393], [4.15, 4.846, 12.59], [7.777, 4.839, 15.375], [8.666, 7.762, 18.088]]}, "structure_after_r2SCAN": {"cell_angstrom": [10.5, 10.5, 28.0], "elements": "O O Si O Si O O O O O Si Si O O O O O O O Si O O Si O O O O O Si O O O O Si O Si O Si O O Si O O O Si O O O Si O Si Si Si Si Si O O O O O O O O O Si Si Si Si O Si O Si Hf O O O Hf Hf O O O O O O Hf Hf O O O O O O O O O O O O O O O Hf Hf O O Hf Hf O O Hf Hf O O O Hf O O Hf Hf Hf O Hf O O O O O Hf O O Hf Hf O Hf O O O O Hf Hf O O Hf Hf Dy O La Dy O O La O O O", "tags": "0001001101111000001110110011010100000101011001001011111111001111100000001122122121212221211112212222221121111222212211221121211222112111121211121111111111", "positions_angstrom": [[3.497, 2.172, 6.277], [4.709, 10.22, 8.604], [0.591, 2.062, 8.639], [7.41, 2.554, 9.305], [2.102, 1.363, 6.287], [1.678, 7.81, 5.179], [0.992, 1.843, 10.2], [2.982, 3.357, 10.655], [9.574, 1.588, 8.295], [8.77, 0.608, 10.514], [6.062, 3.399, 9.175], [7.873, 6.914, 11.763], [5.616, 3.858, 10.633], [1.025, 2.388, 5.621], [9.637, 4.157, 6.37], [4.038, 8.484, 5.831], [7.383, 0.137, 8.246], [5.687, 0.768, 6.437], [4.547, 8.455, 10.574], [2.95, 4.784, 11.406], [0.008, 6.057, 10.145], [10.448, 8.305, 8.912], [4.572, 10.075, 10.234], [7.434, 8.356, 12.392], [1.365, 6.654, 7.559], [8.922, 6.267, 7.99], [8.231, 7.294, 10.23], [2.255, 7.926, 9.843], [2.509, 8.99, 5.937], [2.722, 0.537, 16.98], [2.26, 10.498, 5.412], [3.356, 0.577, 10.632], [4.19, 7.248, 8.208], [8.236, 1.189, 9.114], [9.948, 6.637, 5.644], [6.011, 10.142, 7.578], [7.526, 5.428, 5.95], [3.739, 7.326, 9.757], [5.747, 3.474, 6.352], [2.276, 10.054, 14.41], [4.978, 2.168, 6.891], [10.254, 10.39, 12.71], [6.248, 3.569, 13.17], [4.911, 2.234, 8.534], [9.001, 5.64, 6.498], [7.721, 0.498, 12.799], [5.216, 6.1, 6.312], [1.629, 1.094, 7.835], [0.307, 6.267, 11.726], [0.963, 3.523, 7.999], [6.696, 9.838, 12.45], [9.512, 7.014, 9.273], [6.545, 9.403, 15.189], [2.411, 1.866, 11.005], [9.155, 0.861, 12.097], [3.571, 5.851, 10.347], [6.601, 5.921, 11.961], [9.224, 6.114, 12.39], [6.573, 4.87, 8.404], [2.074, 9.091, 7.49], [5.161, 4.542, 16.222], [5.864, 10.403, 11.168], [1.449, 5.082, 12.035], [6.454, 6.264, 17.497], [5.687, 4.575, 12.067], [6.244, 4.941, 6.797], [4.938, 7.596, 6.839], [1.471, 7.997, 8.485], [6.199, 8.6, 7.112], [1.042, 6.544, 5.96], [1.518, 5.007, 5.677], [0.704, 3.779, 6.396], [9.755, 9.258, 18.402], [0.911, 5.439, 18.9], [6.207, 6.641, 20.725], [9.707, 4.118, 20.535], [6.004, 4.405, 18.177], [7.957, 5.526, 21.017], [7.953, 9.405, 22.471], [9.418, 2.369, 17.423], [6.207, 4.116, 20.533], [1.045, 8.21, 17.947], [2.706, 6.64, 20.726], [1.09, 2.236, 15.356], [4.456, 5.526, 21.017], [0.955, 0.278, 21.003], [7.96, 6.966, 22.537], [4.506, 1.928, 15.277], [9.706, 1.397, 20.717], [5.973, 10.275, 16.517], [8.039, 10.442, 18.683], [0.865, 7.605, 12.316], [3.943, 8.087, 17.588], [4.454, 9.406, 22.475], [4.457, 6.965, 22.54], [0.953, 0.104, 18.906], [6.204, 9.369, 20.521], [4.455, 4.152, 22.486], [9.707, 6.643, 20.715], [4.454, 1.71, 22.532], [9.707, 9.372, 20.519], [6.207, 8.115, 22.108], [0.906, 6.677, 16.628], [4.461, 10.496, 18.859], [2.706, 9.366, 20.521], [6.272, 3.308, 15.1], [8.14, 6.532, 16.192], [4.401, 5.434, 18.938], [8.06, 9.889, 15.316], [0.955, 5.526, 21.016], [9.707, 8.114, 22.102], [0.957, 4.152, 22.488], [0.956, 1.709, 22.534], [1.193, 2.947, 18.38], [2.706, 8.115, 22.108], [2.706, 1.393, 20.716], [7.967, 4.729, 18.836], [4.681, 1.328, 17.244], [9.706, 2.859, 22.115], [6.206, 2.859, 22.113], [4.184, 2.936, 18.271], [0.796, 1.424, 17.183], [7.955, 4.152, 22.489], [9.843, 5.214, 16.719], [2.705, 4.116, 20.532], [6.432, 7.821, 15.56], [9.454, 2.425, 12.441], [4.455, 0.277, 21.001], [0.952, 6.965, 22.537], [6.206, 1.393, 20.719], [2.668, 1.359, 14.44], [9.826, 4.103, 18.395], [7.956, 1.71, 22.536], [2.715, 9.444, 18.344], [2.476, 5.3, 16.752], [7.969, 2.177, 15.103], [9.97, 10.444, 16.776], [0.955, 9.405, 22.474], [2.704, 4.307, 18.443], [7.956, 0.28, 21.002], [2.144, 7.352, 15.3], [5.753, 9.718, 13.807], [8.062, 0.932, 16.683], [2.706, 2.859, 22.111], [4.142, 6.574, 16.002], [2.312, 1.906, 12.614], [6.219, 8.459, 18.329], [0.543, 8.853, 13.974], [6.503, 2.404, 17.248], [9.855, 7.402, 15.424], [9.627, 3.578, 14.212], [4.128, 4.866, 12.559], [7.677, 4.878, 15.167], [8.581, 7.775, 17.873]]}, "notes_on_the_results": {"known_limit": "Where our DFT code holds a lanthanide's 4f shell in the core, it uses pslibrary's PAW files with an added f projector. That projector was set by agreement with VASP, so a repeat in VASP isn't wholly independent. "}, "run_times": ["melt and quench of 2 cells with the learned potential PET-MAD, 64 runs (154 atoms): 1,974 to 5,751 s each on 4 vCPUs (AMD EPYC, Intel Xeon).", "r²SCAN relaxation in our DFT code, 128 runs (154 atoms): 101 to 719 s each on 16 vCPUs (AMD EPYC, Intel Xeon).", "HSE06 single point in our DFT code, 4 runs (154 atoms): 476 to 935 s each on 16 vCPUs (AMD EPYC, Intel Xeon)."]}